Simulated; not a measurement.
{"formula": "CaFe3Si4O12", "space_group": "C2", "property": "magnetic ground state among collinear orders", "method": {"name": "r²SCAN+U (U = 2.5 eV on Fe)", "program": "dft", "known_error": "On oxides and halides with a U in our tests, it told rightly whether a magnet has a net moment or is an antiferromagnet in 158 of 184, missed measured ordered moments by 0.3 μB on average, and gave an order to 10 of 11 that really have none. Its competing phases and elements may have used one too. Put on one zero, their energies agreed within 0.13 meV per atom in nine of ten, but about one magnetic run in fifty ended in another state."}, "notes": ["The moments are spins alone, and a site's is that within a sphere whose radius is about 0.4 of its atom's shortest bond.", "A label such as Fe1 counts that element's sites, in the structure's order.", "In our tests on oxides, the gap in r²SCAN with a U missed measured ones by 0.5 eV on average, and was about as often too wide as too narrow."], "caution": "Some of these results are doubtful; see the notes after them.", "structure": {"cell": {"a": 9.795, "b": 9.069, "c": 5.246, "beta": 106.13}, "sites": [["Ca", "2a", 0, 0.0016, 0], ["Fe", "2a", 0, 0.6129, 0], ["Fe", "2b", 0, 0.4415, 0.5], ["Fe", "2b", 0, 0.7994, 0.5], ["Si", "4c", 0.2042, 0.2898, 1.0015], ["Si", "4c", 0.2087, 0.1099, 0.51], ["O", "4c", 0.1185, 0.4378, 0.8825], ["O", "4c", 0.1195, 0.615, 0.4034], ["O", "4c", 0.1249, 0.7958, 0.9086], ["O", "4c", 0.138, 0.954, 0.4193], ["O", "4c", 0.1473, 0.221, 0.2477], ["O", "4c", 0.1507, 0.1669, 0.7597]], "relaxed_in": "r²SCAN+U (U = 2.5 eV on Fe)", "starting_structure": "a calculated one from the Materials Project"}, "values": {"magnetic_order": "antiferromagnetic", "kind_of_order_is_decided_in_this_method": true, "net_moment_μB_per_formula_unit": 0.0, "site_moments_μB": {"Fe1": [3.51, -3.51], "Fe2": [3.39, -3.39], "Fe3": [3.47, -3.47], "O1": [0.05, -0.05], "O2": [0.08, -0.08], "O3": [0.05, -0.05]}, "list_of_orders": [{"order": "the ground state's order (spins opposed in none of the Fe1–Fe2 pairs at 3.05 Å, all of the Fe2–Fe3 pairs at 5.06 Å and all of the Fe1–Fe3 pairs at 5.64 Å)", "energy_meV_per_magnetic_atom": -1.3}, {"order": "spins opposed in none of the Fe1–Fe2 pairs at 3.05 Å, half of the Fe2–Fe3 pairs at 5.06 Å and half of the Fe1–Fe3 pairs at 5.64 Å", "energy_meV_per_magnetic_atom": -0.7}, {"order": "parallel spins", "energy_meV_per_magnetic_atom": 0}, {"order": "spins opposed in all of the Fe1–Fe2 pairs at 3.05 Å, none of the Fe2–Fe3 pairs at 5.06 Å and all of the Fe1–Fe3 pairs at 5.64 Å", "energy_meV_per_magnetic_atom": 4.2}]}, "ground_state": {"method": "r²SCAN+U", "program": "dft", "energy_above_hull_meV_per_atom": 7}, "notes_on_the_results": {"notes": ["By their coarse meshes of k-points, the list's energies can be several meV off.", "Spins are parallel out to 3.25 Å, and opposed in all of the Fe2–Fe3 pairs at 5.06 Å and in none of the Fe1–Fe1 pairs at 5.25 Å. The spins form alternating (100) layers, 4.7 Å apart.", "This is the lowest state found from 21 collinear starts. The list's distances and energies, per Fe, are from rougher runs with fewer k-points, on the structure relaxed from parallel spins. With the full k-points, and relaxed only where that promised a gain, this state lies 1.3 meV per Fe below parallel spins. Relaxing this order promised next to no gain, so its structure is the one to which the parallel start relaxed. The list leaves out further states, from +3.7 up.", "The electrons with a U may settle in several states, and this is the lowest that a search found in this cell."]}}